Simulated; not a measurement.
{"formula": "KAgO", "space_group": "I4/mmm", "property": "infrared spectrum", "method": {"name": "r²SCAN, from the harmonic vibrations at Γ and the Born charges", "program": "dft", "known_error": "In our tests of r²SCAN on 200 measured infrared and Raman lines of 41 crystals, half of the frequencies were within 1.6% and nine in ten within 7%, soft ones worst, but no intensity was compared with a measurement."}, "notes": ["Only a few kinds of bond are examined in naming a mode's motion, so it may also stretch others.", "The lines are at their harmonic, transverse frequencies. Stability away from Γ wasn't calculated. Intensities are areas, averaged over directions and for a mole of the formula as it's written. A relative one has the largest as 100, and is null where symmetry forbids the line. Brackets give the direction of the field that is absorbed. Only the main shares of the kinetic energy are given.", "The remaining notes are on the crystal's structure and ground state.", "r²SCAN puts Cu's and Ag's filled d levels too high, so such a compound's gap is typically 0.8 to 1.5 eV too narrow, and can close."], "structure": {"cell": {"a": 9.837, "c": 5.447}, "sites": [["K", "8i", 0.3213, 0, 0], ["Ag", "8h", 0.3513, 0.3513, 0], ["O", "8j", 0.2049, 0.5, 0]], "relaxed_in": "r²SCAN", "starting_structure": "a measured one from the Crystallography Open Database"}, "values": {"infrared_active_lines": 7, "strongest_line_cm-1": 502, "its_intensity_km_per_mol": 468, "total_intensity_km_per_mol": 667, "highest_polar_longitudinal_frequency_cm-1": 547, "lines": [{"frequency_cm-1": 47, "symmetry": "Eg", "relative_intensity": null, "raman_active": true, "kinetic_energy": "Ag 78%", "motion": "turns Ag₄O₄ groups"}, {"frequency_cm-1": 65, "symmetry": "B2g", "relative_intensity": null, "raman_active": true, "kinetic_energy": "Ag 96%", "motion": "bends Ag₄O₄ groups"}, {"frequency_cm-1": 65, "symmetry": "A2g", "relative_intensity": null, "raman_active": false, "kinetic_energy": "Ag 67%, O 19%", "motion": "turns Ag₄O₄ groups"}, {"frequency_cm-1": 78, "symmetry": "B1g", "relative_intensity": null, "raman_active": true, "kinetic_energy": "K 47%, Ag 40%"}, {"frequency_cm-1": 88, "symmetry": "B1u", "relative_intensity": null, "raman_active": false, "kinetic_energy": "Ag 100%", "motion": "bends Ag₄O₄ groups"}, {"frequency_cm-1": 104, "symmetry": "Eu (⊥ c)", "relative_intensity": 4, "raman_active": false, "kinetic_energy": "K 63%, Ag 37%"}, {"frequency_cm-1": 113, "symmetry": "A1g", "relative_intensity": null, "raman_active": true, "kinetic_energy": "Ag 100%", "motion": "bends Ag₄O₄ groups"}, {"frequency_cm-1": 120, "symmetry": "A2g", "relative_intensity": null, "raman_active": false, "kinetic_energy": "K 85%"}, {"frequency_cm-1": 127, "symmetry": "A2u (∥ c)", "relative_intensity": 4, "raman_active": false, "kinetic_energy": "K 67%, Ag 30%"}, {"frequency_cm-1": 129, "symmetry": "Eu (⊥ c)", "relative_intensity": 0, "raman_active": false, "kinetic_energy": "K 61%, Ag 37%"}, {"frequency_cm-1": 133, "symmetry": "Eg", "relative_intensity": null, "raman_active": true, "kinetic_energy": "K 72%, Ag 20%"}, {"frequency_cm-1": 145, "symmetry": "B2u", "relative_intensity": null, "raman_active": false, "kinetic_energy": "K 65%, O 35%"}, {"frequency_cm-1": 147, "symmetry": "B1g", "relative_intensity": null, "raman_active": true, "kinetic_energy": "K 53%, Ag 38%"}, {"frequency_cm-1": 150, "symmetry": "B2g", "relative_intensity": null, "raman_active": true, "kinetic_energy": "K 96%"}, {"frequency_cm-1": 153, "symmetry": "A1g", "relative_intensity": null, "raman_active": true, "kinetic_energy": "K 100%"}, {"frequency_cm-1": 158, "symmetry": "Eu (⊥ c)", "relative_intensity": 13, "raman_active": false, "kinetic_energy": "K 52%, Ag 41%"}, {"frequency_cm-1": 216, "symmetry": "B2u", "relative_intensity": null, "raman_active": false, "kinetic_energy": "O 65%, K 35%", "motion": "bends Ag₄O₄ groups"}, {"frequency_cm-1": 241, "symmetry": "Eg", "relative_intensity": null, "raman_active": true, "kinetic_energy": "O 83%, K 15%", "motion": "bends Ag₄O₄ groups"}, {"frequency_cm-1": 267, "symmetry": "A2u (∥ c)", "relative_intensity": 18, "raman_active": false, "kinetic_energy": "O 88%", "motion": "bends Ag₄O₄ groups"}, {"frequency_cm-1": 443, "symmetry": "Eu (⊥ c)", "relative_intensity": 3, "raman_active": false, "kinetic_energy": "O 100%", "motion": "stretches Ag–O"}, {"frequency_cm-1": 464, "symmetry": "B2g", "relative_intensity": null, "raman_active": true, "kinetic_energy": "O 100%", "motion": "stretches Ag–O"}, {"frequency_cm-1": 467, "symmetry": "A2g", "relative_intensity": null, "raman_active": false, "kinetic_energy": "O 80%, Ag 20%", "motion": "stretches Ag–O antisymmetrically"}, {"frequency_cm-1": 492, "symmetry": "A1g", "relative_intensity": null, "raman_active": true, "kinetic_energy": "O 100%", "motion": "stretches Ag–O symmetrically"}, {"frequency_cm-1": 501, "symmetry": "B1g", "relative_intensity": null, "raman_active": true, "kinetic_energy": "O 79%, Ag 21%", "motion": "stretches Ag–O"}, {"frequency_cm-1": 502, "symmetry": "Eu (⊥ c)", "relative_intensity": 100, "raman_active": false, "kinetic_energy": "O 81%, Ag 19%", "motion": "stretches Ag–O"}]}, "ground_state": {"method": "r²SCAN", "program": "dft", "energy_above_hull_meV_per_atom": 0, "magnetic_order": "none"}, "notes_on_the_results": {"notes": ["By symmetry, the optical modes are 3A1g + 3B1g + 3B2g + 3Eg, seen in Raman spectra alone; 2A2u + 5Eu, seen in infrared spectra alone; and 3A2g + B1u + 2B2u, seen in neither.", "The Born charges, as means over directions and each element's atoms, are 1.20 for K, 0.43 for Ag and −1.64 for O. A line's dipole needn't follow from the mean Born charges, since their principal values run from −0.27 to 1.74 for Ag and from −2.08 to −1.02 for O."]}, "run_times": {"this_property": ["r²SCAN DFPT Γ-point phonons, permittivity and Born charges with their ground state (12 atoms, 81 k-points, further k-points of its own for the field's response): 36 s on 16 vCPUs (AMD EPYC)."]}}